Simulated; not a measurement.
{"formula": "InGa7O12", "space_group": "P-1", "property": "point defect", "of": {"defect": "N on O's site", "site": ["O", "2i", 0.4649, 0.1912, 0.973]}, "method": {"name": "HSE06 supercell at one k-point, with the atoms held where r²SCAN left them after a search in PBEsol, and corrected for its size", "program": "VASP 6.6.1, with our DFT code for the band gap and the permittivities, and pydefect 0.10.1 for the correction", "known_error": "Only two deep acceptors' levels were checked, which were 0.06 and 0.13 eV deeper than measured."}, "notes": ["Each charge's spin was chosen in PBEsol, at a k-point that splits degenerate levels, so a higher one may be the true one. Only the nearest neighbours are listed, so longer bonds may be left out.", "The remaining notes are on the crystal's structure and ground state.", "The gap in r²SCAN is typically 20 to 30% too narrow, by our tests."], "caution": "Some of these results are doubtful; see the notes after them.", "values": {"host_band_gap_eV": 3.94, "stable_charges": [1, 0, -1], "transition_levels": [{"charges": "+1/0", "above_valence_band_eV": 1.06, "below_conduction_band_eV": 2.87}, {"charges": "0/-1", "above_valence_band_eV": 1.63, "below_conduction_band_eV": 2.31}]}, "structure": {"cell": {"a": 7.648, "b": 7.747, "c": 8.508, "alpha": 72.23, "beta": 75.52, "gamma": 67.08}, "sites": [["In", "2i", 0.0227, 0.2895, 0.2882], ["Ga", "2i", 0.0923, 0.0959, 0.7071], ["Ga", "2i", 0.1645, 0.6662, 0.0469], ["Ga", "2i", 0.2274, 0.4593, 0.4589], ["Ga", "2i", 0.2801, 0.0402, 0.0355], ["Ga", "2i", 0.3498, 0.8414, 0.4509], ["Ga", "2i", 0.4175, 0.4071, 0.7948], ["Ga", "2i", 0.4774, 0.2107, 0.2099], ["O", "2i", 0.0352, 0.3173, 0.536], ["O", "2i", 0.0561, 0.2724, 0.0384], ["O", "2i", 0.1259, 0.8711, 0.1334], ["O", "2i", 0.1369, 0.8988, 0.6093], ["O", "2i", 0.2163, 0.4606, 0.6877], ["O", "2i", 0.2259, 0.4456, 0.2201], ["O", "2i", 0.3023, 0.0197, 0.8104], ["O", "2i", 0.3021, 0.0537, 0.2687], ["O", "2i", 0.3708, 0.6182, 0.8786], ["O", "2i", 0.3724, 0.6361, 0.3702], ["O", "2i", 0.4452, 0.2248, 0.4411], ["O", "2i", 0.4649, 0.1912, 0.973]], "relaxed_in": "r²SCAN", "starting_structure": "an ordered model of a disordered alloy, made by putting other elements into a structure from the Materials Project or the Crystallography Open Database and relaxing it with the learned potential PET-OMat"}, "ground_state": {"method": "r²SCAN", "program": "our DFT code", "energy_above_hull_meV_per_atom": 7, "magnetic_order": "none"}, "notes_on_the_results": {"notes": ["Charges from +1 to −1 were calculated, in a supercell of 120 atoms whose images lie 9.9 Å apart. There, at one mean-value k-point, away from Γ, VASP relaxed nine defect structures with PBEsol, and then, with r²SCAN, the best at each charge that the defect held. A relaxation stops, often at its first step in the second functional, once it is predicted to gain under 4 meV more in the first or 8 meV in the second, and that gain is counted. One that runs out of steps may have up to 50 meV left. The size correction (after Kumagai and Oba) uses a static permittivity of 9.9 to 12.3 by axis. Of three sites it is on the one that is lowest at a charge of −1, by 0.36 and 0.39 eV in PBEsol. Its other charges were started only there, and on another site its levels may differ. Of the twelve sites that O has, only three were calculated.", "VASP then ran HSE06 on three of the defect's structures and on the perfect cell, with the atoms held. Those are the states that were stable in r²SCAN or might become so, and the hybrid hasn't tested any other charge. The valence-band top is the perfect cell's highest level, moved by r²SCAN's step from its k-point to the true top, and the gap of 3.9 eV is HSE06's by our DFT code.", "As the Fermi level rises through the gap, the defect's charge goes from +1 to 0, then −1. (+1/0) lies 1.06 eV above the valence-band top and 2.87 eV below the conduction-band bottom. (0/−1) lies 1.63 eV above the valence-band top and 2.31 eV below the conduction-band bottom.", "Counting from the valence-band top, the study from r²SCAN's energies, in the same gap, has (+1/0) at 1.10 eV; (0/−1) at 1.76 eV.", "At a charge of −1, it has 4 Ga at 1.85 to 1.98 Å, where O had 4 Ga at 1.87 to 2.09 Å. At a charge of 0, with one unpaired electron and 66% of the atoms' spin on one N, it has 4 Ga at 1.89 to 2.14 Å, where O had 4 Ga at 1.87 to 2.09 Å. At a charge of +1, with two unpaired electrons and 74% of the atoms' spin on one N, it has 3 Ga at 1.92 to 2.25 Å, where O had 4 Ga at 1.87 to 2.09 Å (of which 1 Ga is now 2.41 Å away).", "HSE06 often makes so wide a gap too narrow, by a few tenths of an eV or, in the widest, by over 2 eV, so levels may lie further from one edge or both than is given, and one just inside the true gap may be missed."]}, "run_times": {"this_property": ["Our DFT code, r²SCAN single point (40 atoms, 3×3×3 k-mesh): 18 s on 4 vCPUs (Intel Xeon 6975P-C).", "Our DFT code, HSE06 single point (40 atoms, 3×3×3 k-mesh): 2.3 min on 32 vCPUs (AMD EPYC).", "Our DFT code, r²SCAN single point with band energies (40 atoms, 48 k-points, bands at 4 k-points): 41 s on 4 vCPUs (Intel Xeon 6975P-C).", "Our DFT code, r²SCAN DFPT Γ-point phonons, permittivity and Born charges with their ground state (40 atoms, 48 k-points, further k-points of its own for the field's response): 7.9 min on 16 vCPUs (AMD EPYC).", "pydefect, finite-size charge corrections, 11 runs: 2 to 3 s each on 4 vCPUs, summing to 24 s.", "Its runs, timed or not, include those on the perfect crystal, and the semilocal search for the defect's structures."]}}